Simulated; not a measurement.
{"formula": "K2Sn(OH)6", "space_group": "R-3", "property": "elastic stiffness", "method": {"name": "r²SCAN, from the stresses under strains of about 1% with the atoms relaxed, at 0 K", "program": "dft", "known_error": "In our tests of r²SCAN on semiconductors and insulators without moments, the bulk modulus was typically 6% from the measured one (167 crystals), and the shear modulus 4%, mostly too high (57)."}, "notes": ["The constants are the independent ones, in Voigt's notation, with x along a and y in the plane of a and b.", "The first three moduli are a polycrystal's, as Hill's means of Reuss's and Voigt's bounds, and they give the sound speeds and the Debye temperature. The hydrostatic bulk modulus is a single crystal's, in the limit of zero pressure. The minimum conductivity is Cahill's estimate of what vibrations alone would carry in the same solid fully disordered, at high temperature, and isn't the crystal's.", "An elastically stable crystal can still have unstable vibrations.", "The values leave out spin–orbit coupling.", "The remaining notes are on the crystal's structure and ground state.", "The gap in r²SCAN is typically 20 to 30% too narrow, by our tests."], "caution": "Some of these results are doubtful; see the notes after them.", "structure": {"cell": {"a": 6.553, "c": 12.604}, "sites": [["K", "6c", 0, 0, 0.2884], ["Sn", "3a", 0, 0, 0], ["O", "18f", 0.04, 0.4611, 0.7598], ["H", "18f", 0.0043, 0.562, 0.8038]], "relaxed_in": "r²SCAN", "starting_structure": "a measured one from the Crystallography Open Database"}, "values": {"bulk_modulus_GPa": 38.7, "shear_modulus_GPa": 16.9, "young_modulus_GPa": 44.3, "poisson_ratio": 0.31, "elastically_stable": true, "elastic_constants_GPa": {"C11": 57.6, "C12": 20.8, "C13": 34.1, "C33": 58.9, "C44": 26.2, "C14": 10.9, "C15": -3.4}, "density_g_per_cm3": 3.18, "hydrostatic_bulk_modulus_GPa": 38.4, "bulk_modulus_bounds_GPa": [38.4, 39.1], "shear_modulus_bounds_GPa": [14.0, 19.8], "universal_anisotropy_index": 2.1, "bulk_over_shear_modulus": 2.29, "young_moduli_along_x_y_z_GPa": [31.8, 31.8, 29.2], "linear_compressibilities_along_x_y_z_per_TPa": [10.8, 10.8, 4.45], "longitudinal_sound_speed_km_per_s": 4.39, "transverse_sound_speed_km_per_s": 2.31, "mean_sound_speed_km_per_s": 2.58, "debye_temperature_K": 352, "minimum_lattice_thermal_conductivity_W_per_m_K": 1.1}, "measured": ["Measured: density 3.197 g/cm³ (trigonal).", "Measured: density 3.197 g/cm³ (298 K).", "Measured: density 3.3 g/cm³ (given as specific gravity)."], "ground_state": {"method": "r²SCAN", "program": "dft", "energy_above_hull_meV_per_atom": 0, "magnetic_order": "none"}, "notes_on_the_results": {"notes": ["The crystal is so anisotropic that its polycrystal's shear modulus, and what follows from that, is only a rough guide."]}, "run_times": {"this_property": ["r²SCAN relaxation in a fixed cell for the elastic constants, 5 runs (15 atoms, 5×5×5 k-mesh): from 11 s (5 steps) to 17 s (3 steps) on 16 vCPUs (AMD EPYC), summing to 63 s."]}}